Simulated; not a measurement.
{"material": "amorphous SiO₂/largely crystalline HfO₂ with an oxide layer of 75% Tc and 25% Ge", "family": "dipole layers between amorphous silica and largely crystalline hafnia", "design": {"dopant": "Ge", "codopant": "Tc", "share": 75}, "added_cations_1e14_per_cm2": {"Ge": 1.81, "Tc": 5.44}, "method": "Learned potentials made this structure. NEP89 quenched the two films, and PET-MAD relaxed them, and then, with every mass set to 25 u, melted the middle of the stack at 5000 K, held it at 3200 K for 4.5 ps, cooled it to 1400 K in 9 ps and then to 100 K, and relaxed it. r²SCAN at 500 eV (PAW, Γ point, dipole correction) then relaxed it for up to 12 steps, towards 0.12 eV/Å. Atoms tagged 0 stayed where the potentials put them, and those tagged 2 moved as one body. The undoped stacks' and crystalline oxides' values were calculated beforehand in the DFT code, with the same PAW files. A threshold shift is the vacuum step of a blank, which is the same stack with a layer of HfO₂, less this stack's. In trials with Tc alone, no chain of bonds joined the silica to the hafnia in 8 of 11 cells. The shift of such a cell is that of two separate faces with the oxide between them, and not of a bonded gate stack.", "check_against_measurements": "This method missed its check: for six elements, differences between mean shifts were 0.32 V off, where 0.25 was allowed and predicting no change gives 0.44. That supports a large change's direction, and not its size. The other quantities are unchecked. No measured shift was compared for Ge. No measured shift was compared for Tc.", "limits": "There is no silicon channel, gate metal or fixed charge, and the layer was put at the interface by hand. The potentials have no explicit long-range electrostatics. PET-MAD's energies favour large dipoles more than r²SCAN's do, so it probably exaggerates differences between layers. The slab's free faces can set its gap. The melt's height is fixed by an assumed volume for each oxide, which the added thickness mostly repeats.", "note": "This is one small glass. Its step scatters from glass to glass by 0.6 to 1.2 V, depending on the layer, so only the mean of many is a prediction. A state's shares are as the DFT code divides it among the atoms, and another division would give other shares.", "zero_of_the_shifts": "The blank only adds HfO₂ to HfO₂, which should shift nothing, yet its vacuum step lies 0.26 ± 0.05 V from that of the stack with no layer, for an unknown cause. So the zero of these shifts is unsure by about that much, and those from the blank were mostly more negative than the measured ones.", "r2SCAN": {"vacuum_step_hafnia_less_silica_eV": -1.944, "slab_gap_eV": 0.852, "highest_filled_state_shares": {"Si": 0.0, "O": 0.94, "Hf": 0.06, "Ge": 0.0, "Tc": 0.0}, "lowest_empty_state_shares": {"Si": 0.0, "O": 0.48, "Hf": 0.01, "Ge": 0.0, "Tc": 0.5}, "threshold_shift_V": 0.783, "largest_force_left_eV_per_angstrom": 0.822, "dopants": {"Ge": {"effective_coordination_number": 4.3, "oxygen_bond_angstrom": 1.779, "share_of_its_oxygens_on_Si": 0.0, "share_of_its_oxygens_on_Hf": 0.5}, "Tc": {"effective_coordination_number": 3.81, "oxygen_bond_angstrom": 1.716, "share_of_its_oxygens_on_Si": 0.0, "share_of_its_oxygens_on_Hf": 0.17}}, "Si_O_Si_bridges": 48, "oxygens_on_one_Si": 0, "O_O_bonds": 0}, "structure_from_the_learned_potentials": {"cell_angstrom": [10.5, 10.5, 32.0], "elements": "Si Si O O Si O Si O Si Si O O O O O O Si O O Si O O Si O O O O O Si O O O O Si O O Si Si O O Si O Si Si O O Si Si O O O O O O Si O O O O O O O Si O O Si O Si Si O O Si O O O O O O Hf O Hf O O O Hf O O O O O O O Hf O O Hf O O O Hf O Hf Hf Hf Hf O Hf O Hf Hf O Hf O O O O O Hf O O Hf Hf O O Hf Hf O O O O O O O O O Hf Hf O O O Hf O Hf Hf O O Ge O O O O Tc O O O O Tc O O O O O O O O O O O O Ge Tc Tc Tc O Tc O O", "tags": "010100001110000111011110010011111110011000011100010101100011100111101110222111122111211111221222111121221221211221212112212121111211122211211112111111111111111111111111111111111", "positions_angstrom": [[4.026, 0.804, 6.186], [7.994, 3.706, 11.9], [7.85, 9.579, 5.34], [7.732, 6.628, 10.007], [6.425, 9.243, 6.098], [7.815, 1.216, 8.554], [9.622, 6.257, 6.015], [5.628, 2.714, 8.833], [4.773, 7.776, 10.856], [2.708, 2.576, 10.537], [1.191, 5.489, 11.704], [0.784, 2.546, 5.495], [5.471, 4.987, 5.546], [0.204, 5.222, 5.315], [9.85, 6.064, 7.634], [5.368, 7.641, 9.342], [6.923, 2.101, 9.584], [1.787, 10.102, 9.73], [6.724, 6.075, 7.607], [6.404, 6.414, 9.117], [10.371, 4.387, 9.752], [3.576, 3.896, 10.241], [0.375, 4.137, 11.287], [9.876, 7.841, 5.668], [8.093, 5.905, 5.506], [4.438, 9.334, 11.078], [2.8, 4.302, 5.434], [1.184, 4.244, 7.508], [7.478, 6.764, 11.622], [7.755, 3.282, 10.333], [1.533, 6.296, 9.209], [2.206, 2.086, 9.097], [7.188, 2.536, 12.752], [4.725, 4.032, 9.116], [5.679, 5.132, 9.763], [3.598, 0.368, 7.72], [8.024, 10.09, 8.464], [1.892, 6.631, 10.769], [5.956, 7.304, 11.873], [4.524, 2.376, 6.03], [1.084, 0.961, 5.798], [5.212, 10.276, 5.714], [9.383, 9.387, 5.91], [8.736, 9.465, 11.532], [9.6, 3.708, 12.176], [3.684, 1.475, 11.154], [1.238, 4.073, 5.896], [2.177, 0.593, 8.508], [4.113, 4.438, 7.687], [5.207, 0.512, 12.934], [6.049, 7.687, 5.699], [3.481, 6.808, 10.97], [2.629, 0.649, 5.318], [6.371, 1.099, 10.714], [6.646, 1.033, 12.31], [6.734, 9.429, 7.7], [9.28, 9.691, 7.515], [1.032, 0.646, 7.386], [8.947, 3.19, 15.696], [1.432, 2.914, 11.453], [1.216, 8.023, 11.166], [10.432, 10.447, 5.217], [4.257, 4.004, 6.13], [7.824, 10.428, 12.483], [7.577, 5.254, 12.25], [1.291, 9.618, 11.226], [8.252, 9.531, 9.966], [0.467, 5.274, 8.528], [3.938, 0.098, 11.952], [8.542, 7.923, 12.06], [2.387, 10.156, 12.343], [6.55, 6.152, 6.013], [5.478, 9.706, 25.971], [7.943, 8.287, 24.629], [2.928, 9.829, 26.084], [7.142, 7.453, 14.867], [1.251, 1.08, 20.479], [1.328, 9.816, 22.375], [2.547, 2.824, 20.739], [10.451, 9.857, 26.127], [9.779, 1.283, 25.774], [9.295, 6.425, 22.371], [0.179, 8.127, 24.043], [6.867, 7.538, 17.715], [9.546, 4.62, 25.642], [2.172, 8.962, 15.791], [3.794, 1.219, 20.504], [1.4, 6.526, 22.113], [9.242, 9.773, 21.796], [3.789, 4.427, 20.367], [3.039, 6.487, 26.012], [7.967, 4.435, 24.458], [5.206, 1.285, 22.007], [0.543, 2.946, 25.921], [8.412, 6.312, 26.102], [6.699, 9.891, 24.401], [3.943, 2.925, 22.348], [3.009, 10.422, 18.457], [5.362, 4.927, 24.006], [2.634, 6.05, 20.432], [5.507, 1.23, 24.166], [5.228, 8.181, 21.91], [4.182, 8.169, 25.523], [1.872, 2.942, 24.395], [10.484, 8.121, 21.847], [2.695, 8.196, 24.108], [1.584, 9.892, 24.478], [6.491, 2.966, 22.3], [4.234, 0.983, 25.775], [10.319, 1.112, 21.875], [0.129, 1.032, 24.033], [9.604, 7.962, 25.679], [0.352, 6.372, 25.983], [5.04, 0.049, 16.025], [2.773, 4.734, 24.168], [1.067, 8.711, 20.06], [5.76, 1.673, 26.783], [5.172, 4.606, 21.974], [5.728, 5.466, 16.134], [8.63, 2.892, 26.483], [6.908, 6.261, 24.585], [10.405, 4.62, 21.951], [8.018, 0.802, 25.054], [6.578, 4.797, 20.518], [4.302, 4.87, 25.677], [7.897, 6.364, 20.867], [9.264, 2.908, 22.228], [4.07, 9.872, 22.158], [4.136, 6.486, 21.821], [3.459, 2.947, 25.846], [1.476, 6.156, 15.766], [0.262, 4.723, 24.022], [10.317, 7.607, 17.48], [5.531, 6.699, 25.959], [2.712, 1.078, 24.254], [1.666, 6.396, 24.414], [7.795, 3.02, 20.738], [8.966, 1.329, 20.358], [5.991, 4.225, 26.463], [1.277, 2.83, 22.389], [2.652, 10.033, 20.704], [0.42, 8.089, 13.892], [7.688, 10.192, 20.368], [6.82, 2.74, 25.544], [0.08, 4.707, 17.695], [6.682, 6.548, 22.501], [0.899, 6.251, 17.428], [4.974, 6.327, 18.971], [8.685, 9.596, 18.789], [5.409, 8.23, 23.92], [1.283, 4.526, 20.473], [9.345, 3.428, 17.298], [4.319, 8.26, 17.259], [0.492, 10.214, 17.903], [7.994, 3.392, 18.366], [3.959, 8.425, 20.046], [7.051, 6.495, 16.245], [7.402, 1.097, 16.887], [9.047, 4.705, 20.455], [2.179, 6.438, 18.542], [2.164, 2.473, 18.559], [3.088, 7.413, 13.721], [6.632, 8.102, 20.377], [5.963, 9.889, 18.694], [6.6, 10.04, 22.33], [6.485, 1.351, 20.384], [8.486, 5.583, 16.434], [10.265, 10.046, 11.582], [5.035, 2.081, 17.851], [10.181, 8.734, 18.832], [1.796, 7.687, 14.766], [5.837, 0.685, 17.358], [5.192, 7.969, 18.639], [9.449, 7.53, 20.122], [1.784, 0.937, 17.776], [2.122, 1.18, 16.164], [10.266, 2.069, 17.716]]}, "structure_after_r2SCAN": {"cell_angstrom": [10.5, 10.5, 32.0], "elements": "Si Si O O Si O Si O Si Si O O O O O O Si O O Si O O Si O O O O O Si O O O O Si O O Si Si O O Si O Si Si O O Si Si O O O O O O Si O O O O O O O Si O O Si O Si Si O O Si O O O O O O Hf O Hf O O O Hf O O O O O O O Hf O O Hf O O O Hf O Hf Hf Hf Hf O Hf O Hf Hf O Hf O O O O O Hf O O Hf Hf O O Hf Hf O O O O O O O O O Hf Hf O O O Hf O Hf Hf O O Ge O O O O Tc O O O O Tc O O O O O O O O O O O O Ge Tc Tc Tc O Tc O O", "tags": "010100001110000111011110010011111110011000011100010101100011100111101110222111122111211111221222111121221221211221212112212121111211122211211112111111111111111111111111111111111", "positions_angstrom": [[4.026, 0.804, 6.186], [7.989, 3.717, 11.885], [7.85, 9.579, 5.34], [7.718, 6.654, 9.99], [6.425, 9.243, 6.098], [7.815, 1.216, 8.554], [9.622, 6.257, 6.015], [5.628, 2.714, 8.833], [4.764, 7.779, 10.858], [2.703, 2.58, 10.537], [1.182, 5.483, 11.719], [0.784, 2.546, 5.495], [5.471, 4.987, 5.546], [0.204, 5.222, 5.315], [9.85, 6.064, 7.634], [5.33, 7.624, 9.338], [6.923, 2.102, 9.578], [1.794, 10.095, 9.734], [6.724, 6.075, 7.607], [6.388, 6.414, 9.111], [10.367, 4.391, 9.754], [3.574, 3.895, 10.237], [0.369, 4.137, 11.286], [9.876, 7.841, 5.668], [8.093, 5.905, 5.506], [4.448, 9.342, 11.072], [2.8, 4.302, 5.434], [1.184, 4.244, 7.508], [7.481, 6.778, 11.602], [7.759, 3.28, 10.326], [1.534, 6.293, 9.228], [2.2, 2.083, 9.102], [7.18, 2.551, 12.743], [4.725, 4.03, 9.114], [5.68, 5.127, 9.766], [3.598, 0.368, 7.72], [8.024, 10.09, 8.464], [1.878, 6.631, 10.792], [5.96, 7.317, 11.866], [4.524, 2.376, 6.03], [1.084, 0.961, 5.798], [5.212, 10.276, 5.714], [9.383, 9.387, 5.91], [8.737, 9.477, 11.529], [9.592, 3.71, 12.177], [3.674, 1.479, 11.16], [1.238, 4.073, 5.896], [2.177, 0.593, 8.508], [4.113, 4.438, 7.687], [5.206, 0.521, 12.93], [6.049, 7.687, 5.699], [3.463, 6.831, 11.036], [2.629, 0.649, 5.318], [6.368, 1.102, 10.71], [6.645, 1.044, 12.302], [6.734, 9.429, 7.7], [9.28, 9.691, 7.515], [1.032, 0.646, 7.386], [8.81, 4.452, 16.669], [1.425, 2.914, 11.449], [1.197, 8.02, 11.207], [10.432, 10.447, 5.217], [4.257, 4.004, 6.13], [7.826, 10.443, 12.482], [7.58, 5.268, 12.224], [1.293, 9.616, 11.228], [8.25, 9.539, 9.969], [0.467, 5.274, 8.528], [3.939, 0.102, 11.944], [8.542, 7.934, 12.06], [2.396, 10.142, 12.347], [6.55, 6.152, 6.013], [5.66, 10.535, 26.928], [8.126, 9.116, 25.586], [3.11, 10.659, 27.041], [8.174, 8.174, 15.752], [1.456, 1.932, 21.442], [1.525, 10.656, 23.328], [2.746, 3.672, 21.689], [10.633, 10.687, 27.084], [9.962, 2.112, 26.731], [9.472, 7.274, 23.309], [0.357, 8.952, 24.994], [6.707, 9.054, 18.043], [9.729, 5.45, 26.598], [2.273, 9.679, 15.811], [3.982, 2.066, 21.446], [1.586, 7.367, 23.087], [9.447, 10.593, 22.771], [3.98, 5.299, 21.282], [3.222, 7.316, 26.969], [8.15, 5.264, 25.414], [5.397, 2.104, 22.939], [0.725, 3.775, 26.878], [8.595, 7.142, 27.059], [6.882, 10.72, 25.358], [4.128, 3.768, 23.284], [3.126, 11.256, 19.415], [5.556, 5.74, 24.956], [2.788, 6.883, 21.408], [5.69, 2.06, 25.122], [5.459, 8.98, 22.842], [4.365, 8.998, 26.48], [2.055, 3.771, 25.352], [10.681, 8.945, 22.802], [2.878, 9.026, 25.065], [1.766, 10.722, 25.435], [6.668, 3.781, 23.217], [4.417, 1.812, 26.732], [10.533, 1.952, 22.846], [0.315, 1.87, 24.996], [9.787, 8.791, 26.636], [0.535, 7.202, 26.94], [5.191, 0.971, 16.818], [2.955, 5.564, 25.125], [1.256, 9.572, 21.002], [5.942, 2.502, 27.74], [5.361, 5.436, 22.916], [5.875, 6.863, 16.449], [8.812, 3.722, 27.44], [7.091, 7.09, 25.542], [10.573, 5.453, 22.919], [8.201, 1.632, 26.01], [6.759, 5.63, 21.463], [4.484, 5.699, 26.634], [8.077, 7.197, 21.788], [9.447, 3.739, 23.196], [4.279, 10.657, 23.015], [4.32, 7.321, 22.753], [3.641, 3.776, 26.803], [1.743, 6.968, 16.7], [0.442, 5.557, 24.98], [10.648, 8.598, 18.356], [5.713, 7.528, 26.916], [2.895, 1.908, 25.211], [1.848, 7.226, 25.371], [7.999, 3.834, 21.691], [9.181, 2.147, 21.338], [6.173, 5.055, 27.42], [1.463, 3.653, 23.346], [2.823, 10.88, 21.628], [0.466, 8.198, 14.41], [7.909, 10.996, 21.39], [7.002, 3.569, 26.5], [0.118, 5.746, 18.617], [6.867, 7.366, 23.44], [1.142, 7.176, 18.325], [5.624, 7.315, 19.545], [8.808, 10.375, 19.761], [5.589, 9.061, 24.862], [1.461, 5.36, 21.457], [9.434, 4.44, 18.216], [4.084, 8.961, 18.201], [0.559, 11.221, 18.98], [8.212, 4.142, 19.388], [4.139, 9.135, 20.912], [7.236, 7.639, 17.044], [7.588, 1.82, 17.838], [9.232, 5.525, 21.418], [2.383, 7.225, 19.495], [2.294, 3.356, 19.498], [3.132, 7.562, 14.262], [6.87, 8.968, 21.339], [5.871, 10.751, 19.594], [6.795, 10.883, 23.302], [6.682, 2.127, 21.324], [8.14, 6.582, 18.064], [10.268, 10.051, 11.589], [5.248, 2.95, 18.679], [10.346, 9.579, 19.788], [1.902, 8.137, 15.259], [5.973, 1.512, 18.2], [5.214, 8.922, 19.394], [9.689, 8.32, 21.041], [1.923, 1.811, 18.736], [2.24, 1.976, 17.119], [10.452, 3.093, 18.271]]}, "run_times": ["melt and quench of 2 cells with the learned potential PET-MAD, 64 runs (177 atoms): 2,318 to 9,558 s each on 4 vCPUs (AMD EPYC, Intel Xeon).", "r²SCAN relaxation, 124 runs (177 atoms): 171 to 2,116 s each on 16 vCPUs (AMD EPYC, Intel Xeon).", "HSE06 single point, 3 runs (177 atoms): 938 to 993 s each on 16 vCPUs (AMD EPYC)."]}